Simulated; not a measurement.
{"formula": "K2HgIn2I6", "space_group": "P-1", "property": "relaxed structure and formation energy", "method": {"name": "r²SCAN+rVV10", "program": "our DFT code"}, "notes": ["The values with spin–orbit coupling rest on a further run, with no atom moved. All the others leave it out. In our tests on six compounds, our DFT code and VASP differed by 0.01 eV per atom on average in the coupling's effect on the formation energy.", "The hull is built from a list of measured and predicted phases of these elements, in the same method. Most of those were relaxed by a learned potential and then loosely by DFT, which in a few left the potential's cell as it was.", "A label such as I1 counts that element's sites, in the structure's order.", "The formation energy is relative to bcc K, solid Hg, fcc In and solid I₂.", "Our list of phases has no other structure of this formula, so none was compared.", "The gap of a halide in r²SCAN+rVV10 is typically 25 to 35% too narrow, by our tests."], "structure": {"cell": {"a": 6.636, "b": 8.805, "c": 9.709, "alpha": 94.93, "beta": 106.59, "gamma": 111.35}, "sites": [["K", "2i", 0.2273, 0.3385, 0.669], ["Hg", "1a", 0, 0, 0], ["In", "2i", 0.1145, 0.8109, 0.8289], ["I", "2i", 0.2076, 0.5091, 0.344], ["I", "2i", 0.2972, 0.9542, 0.6193], ["I", "2i", 0.4601, 0.7012, 0.9629]], "relaxed_in": "r²SCAN+rVV10", "before_relaxation": {"source": "a calculated one from the Alexandria database", "space_group": "P-1", "cell": {"a": 6.853, "b": 8.761, "c": 11.048, "alpha": 99.67, "beta": 103.63, "gamma": 111.44}, "sites": [["K", "2i", 0.2037, 0.3481, 0.6314], ["Hg", "1a", 0, 0, 0], ["In", "2i", 0.1131, 0.8112, 0.8266], ["I", "2i", 0.2219, 0.5105, 0.3509], ["I", "2i", 0.2776, 0.9654, 0.6419], ["I", "2i", 0.4308, 0.689, 0.9281]]}}, "values": {"formation_energy_eV_per_atom": -0.908, "energy_above_hull_meV_per_atom": 48, "cohesive_energy_eV_per_atom": 2.42, "band_gap_eV": 1.85, "gap_is_direct": true, "least_direct_gap_eV": 1.85, "density_g_per_cm3": 4.26, "volume_Å3_per_atom": 44.98, "magnetic_order": "none", "formation_energy_with_spin_orbit_eV_per_atom": -0.898, "band_gap_with_spin_orbit_eV": 1.84, "least_direct_gap_with_spin_orbit_eV": 1.84, "dimensions_of_bonding": 3, "is_polar": false, "nearest_neighbours_Å": {"Hg–In": 2.7, "In–I": 2.82, "K–I": 3.54}, "neighbours": {"K": "7 I at 3.54 to 3.70 Å", "Hg": "2 In at 2.70 Å (180° apart) and 2 I at 3.48 Å [6 more I at 4.71 to 4.84 Å]", "In": "1 Hg at 2.70 Å and 3 I (1 at 2.82, 1 at 2.83 and 1 at 2.84 Å) [InI₃, with angles of 95, 98 and 101°]", "I1": "1 In at 2.84 Å and 3 K (1 at 3.54, 1 at 3.58 and 1 at 3.60 Å)", "I2": "1 In at 2.82 Å and 2 K at 3.59 and 3.64 Å", "I3": "1 In at 2.83 Å, 1 Hg at 3.48 Å and 2 K at 3.61 and 3.70 Å"}, "lowest_mixture_of_other_formulas": [{"formula": "KInI3", "space_group": "P-3", "share_of_atoms": 0.909, "formation_energy_eV_per_atom": -1.052, "structure_is_by_analogy": true}, {"formula": "Hg", "share_of_atoms": 0.091}], "energy_above_that_mixture_meV_per_atom": 48}, "notes_on_the_results": {"notes": ["DFT reaches this structure both by itself and after a learned potential has taken the relaxation's first steps. No distortion of lower symmetry was looked for, except any that an order of spins or orbitals brings, so the crystal may be unstable against one.", "No moments survive from a start with parallel spins.", "The band gap is direct, at the zone-boundary point k = (−0.5, 0.5, 0.5). Here k is in the reciprocal axes of the conventional cell."], "on_the_method": {"known_error": "On compounds with a large volume per atom in our tests, it missed measured formation enthalpies by 0.06 eV per atom and volumes by 1.7% on average. Its competing phases and elements may have used any of our builds. Put on one zero, their energies agreed within 0.13 meV per atom in nine of ten, but about one magnetic run in fifty ended in another state."}}, "run_times": {"relaxation_and_ground_state": ["The learned potential PET-MAD, first guess at the structure, which DFT may not use (11 atoms): 19 s on 4 vCPUs (AMD EPYC).", "Our DFT code, r²SCAN+rVV10 single point, 2 runs (11 atoms, spin-polarised): 9 s (18 k-points) and 30 s (24 k-points) on 16 vCPUs (Intel Xeon).", "Our DFT code, r²SCAN+rVV10 single point (11 atoms, 12 k-points): 23 s on 4 vCPUs (Intel Xeon).", "Our DFT code, r²SCAN+rVV10 relaxation, 5 runs (11 atoms): from 10 s (18 k-points, 6 steps) to 22 s (96 k-points, 2 steps) on 16 vCPUs, summing to 77 s.", "Our DFT code, r²SCAN+rVV10 single point with band energies, 2 runs (11 atoms, 18 k-points): 15 s (bands at 85 k-points) and 16 s (bands at 45 k-points) on 16 vCPUs (Intel Xeon).", "Our DFT code, r²SCAN+rVV10+SOC single point with band energies (11 atoms, 12 k-points, bands at 12 k-points): 10 s on 16 vCPUs (AMD EPYC).", "Together these used 45 vCPU-minutes."]}}